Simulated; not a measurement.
{"film": "amorphous In–Ga–Zn oxide (In:Ga:Zn = 3:1:2)", "defect": "one added F", "series": "Added F atoms in amorphous In–Ga–Zn oxide (In:Ga:Zn = 3:1:2), from site to site", "method": "Plane-wave PAW DFT in our DFT code, at the one k-point (¼, ¼, ¼) and at the film's own fixed lattice. r²SCAN found the structures, with the middle of a smooth cutoff at 330 eV in the searches and then at 540 eV. HSE06, DD-PBE0 and HISS are single points at those structures, at 510 eV. DD-PBE0 has 1/ε∞ = 0.26 of exact exchange, by the film's calculated ε∞, and HISS is a double range-separated hybrid. An even number of electrons was relaxed without spin, and then tested for a lower magnetic state in r²SCAN, but not in the hybrids. \"HSE06, relaxed\" is no single point, but has each structure converged again in HSE06. At each charge DFT relaxed starting structures about the site. Where a first round of those gave a form of the wanted sort, with an even number of electrons, a learned potential proposed more. The lowest form of that sort was taken, which needn't be the lowest in the cell. Where hops were searched, it then settled, step by step, into any lower minimum that it reaches with its charge kept, either over less than 0.2 eV or, if that minimum is no hop away, by a way no higher than its lowest hop. The film wasn't annealed about it. Only the ion F⁻ was searched, between the film's atoms or in the place of an O that it pushes out. The first starts lay within about 3.5 Å of the chosen O, and were followed wherever they relaxed to. A formation energy has the Fermi level at the same method's conduction edge, counts F from ½F₂ at rest, and has Kumagai and Oba's correction for a charge's images. The edges are from a 2×2×2 mesh through Γ. Electrons that spread over more than a quarter of the atoms are the band's, and give no value. Atoms' charges and spins, lengths and harmonic wavenumbers are r²SCAN's, the last with all but the defect's own atoms held. A free energy adds the ideal gases, those atoms' modes and an O₂'s spin states, less the chosen O's three modes for each O of the film that those atoms include or replace, and no other change in the film's vibrations or edges. To see whether the glass itself had relaxed, each of r²SCAN's forms was undone and relaxed, which can miss a gain. A form one hop away wasn't, and may include one. It's the end of a hop that was recorded, and others may end lower. In, Ga and Zn count as bonded to O, F or N within 2.65, 2.35 and 2.5 Å, and to Cl within 0.35 more. Two anions are bonded within 2.1 Å, or 2.3 with Cl. A metal's count of O leaves out an added O₂. Its bond to O is broken or made if it passes that length by 0.15 Å on both sides. Coordinates are in Å from the middle of the defect's anions, or from the O that has most of a lone hole, as are a form's distances to the chosen site and to other forms. The film's change leaves out any atom that is added or taken out, with its bonds.", "film's_making": "The film is modelled by 7 cubic, periodic and stoichiometric cells of 168 atoms, with no surface and no hydrogen of their own. A learned potential cooled each from a melt, at 10 K/ps from 1,900 to 700 K, at no pressure. 1 more of this film's cells was dropped for beginning to crystallise. r²SCAN relaxed the cells to zero pressure, though a cube keeps a shear stress of about 1 GPa, and aged them: it put a vacancy (neutral, and +2) or a proton at each O, or a hydride beside each metal atom, relaxed, undid that and relaxed again, and kept any form that was over 0.04 eV lower with no O–O or metal–metal bond. A wider search can still find lower ones. A sputtered or ALD film isn't made so, and its structure may differ.", "known_errors": "At 30 sites of ten such defects in three compositions, r²SCAN's search was repeated with up to twice the starts and other random shakes. Of their 55 forms, 51 kept their energy within 0.05 eV. The other four differed by 0.3 to 0.5 eV (20 to 35% of r²SCAN's mean gap), two each way, so a search can miss a lower form. In cells four times as large, relaxed again in r²SCAN at the lower cutoff and with no new search, 55 formation energies moved by 0.13 eV, and 39 levels by 0.12 (root mean squares; both about 9% of that gap). Those of charged added O, of two holes and of two trapped electrons moved by up to 0.5. At the same structures, 16 r²SCAN levels differed in VASP by 0.04 eV, and 47 formation energies by 0.08 (root mean squares; 3 and 6% of that gap).", "lab_check": "No energy or level of this defect in an amorphous film was compared with a measurement, so those and their trends with composition are unchecked. In crystals, the enthalpies of making ZnF₂ and GaF₃ from their metals' oxides and F₂, with O₂ given off, were compared with measured ones, at 298 K and with r²SCAN's harmonic modes. HSE06's were 2.5% off (0.05 eV for each F; a root mean square), within our bar of 0.2 eV, r²SCAN's and DD-PBE0's 3%, and HISS's 6%. HSE06's gap of amorphous InGaZnO₄ is 21% under measured ones, and DD-PBE0's and HISS's are 8 to 9% over.", "cell": {"atoms": "In36 Ga12 Zn24 O96", "side_Å": 13.04, "film's_density_g/cm³": 6.19}, "site": "cell 3, site 135, an O that was chosen at random, apart from its cell's others, though its defect then led to a lower form of the cell", "cell's_gap_eV": {"r²SCAN": 0.91, "HSE06": 1.98, "DD-PBE0": 2.77, "HISS": 2.87, "HSE06, relaxed": 2.06}, "calculated_static_permittivity_in_the_correction": 13.9, "charges": [{"charge": "−1", "starting_structures": "45", "it_is": "a fluoride ion", "its_anions": [{"atom": "F", "its_metals_(and_how_many_O_each_has)": "In at 2.17 Å (5 O), In at 2.26 Å (5 O)", "Bader_charge_e": -0.8}], "from_the_chosen_site_Å": 5.29, "film's_change": {"furthest_move": "O by 0.55 Å", "move_over_0.5_Å": "1 O and 1 Zn", "bonds_broken": "1 In–O and 2 Zn–O", "bonds_made": "2 Zn–O"}, "atoms_within_3.5_Å_xyz": "F 0.00 0.00 0.00; In -1.65 -0.64 -1.25; In 0.61 1.81 -1.21; O -0.61 0.75 -2.60; Zn 1.51 -1.80 1.61; O 2.04 0.46 -2.09; O -2.91 0.53 -0.08; O 2.16 -2.24 -0.17; O -0.55 -2.20 -2.18; O -2.33 -2.07 0.68; O -1.01 2.98 -0.58; O 1.80 2.69 0.24; O -0.01 -2.03 2.75", "its_own_atoms'_wavenumbers_cm⁻¹": [318, 266, 168], "formation_energy_eV": {"r²SCAN": -3.61, "HSE06": -3.68, "DD-PBE0": -4.05, "HISS": -4.4, "HSE06, relaxed": -3.62}, "of_which_the_images'_correction_in_r²SCAN_eV": 0.1, "to_add_for_a_free_energy_eV": {"against": "1 bar of F₂", "100 °C": 0.31}}], "notes": ["Adding this defect and undoing it lowered the cell by 0.09 eV in r²SCAN, so the search began again from the lower cell, in which the chosen O may have moved, and all values are counted from that.", "HSE06's relaxation of the perfect film moved an atom by 0.6 Å, so its formation energies may include a change of the film's own."], "note_on_the_runs": "A run of rough relaxations has up to four, with the time of all and the steps of the longest.", "run_times": ["rough r²SCAN relaxations of a search, in our DFT code, 28 runs (168 to 169 atoms): 130 to 1,704 s each on 4 vCPUs (AMD EPYC, Intel Xeon).", "relaxations with a learned potential, and not DFT, 2 runs (169 atoms): 5 to 8 s each on one shared H100.", "r²SCAN relaxation and single point, in our DFT code, 4 runs (168 to 169 atoms): 272 to 643 s each on 8 vCPUs (AMD EPYC, Intel Xeon).", "single points in HSE06, DD-PBE0, HISS, with the search for lower states, in our DFT code, 2 runs (168 to 169 atoms): 43 s each on one H100.", "HSE06 relaxation and single point, in our DFT code, 2 runs (168 to 169 atoms): 27 to 28 s each on one H100.", "r²SCAN force constants by finite differences, in our DFT code, 2 runs (168 to 169 atoms): 189 to 211 s each on 8 vCPUs (AMD EPYC).", "the molecule F₂ in each method, with its modes, in our DFT code (2 atoms): 148 s on 8 vCPUs (AMD EPYC).", "rough r²SCAN relaxations of a search, in our DFT code (168 atoms): 52 s on 8 vCPUs (AMD EPYC).", "single points in r²SCAN, HSE06, DD-PBE0, HISS, with the search for lower states, in our DFT code (168 atoms): 155 s on one H100.", "single points in HSE06, with the search for lower states, in our DFT code (168 atoms): 41 s on one H100."]}